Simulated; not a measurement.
{"formula": "NiGaO3", "space_group": "P-1", "property": "electronic permittivity and Born charges", "method": {"name": "HSE06 perturbation theory, with the ions held, on the structure from r²SCAN+U (U = 2.4 eV on Ni), in its magnetic order", "program": "dft", "known_error": "In our tests of HSE06 on 15 magnetic insulators, beside four in which it gave no value or didn't finish, the electronic permittivity was typically 6% from the measured one, and no crystal's mean error was much over 10%, except in two compounds of Eu, whose values were 20 and 51% too high."}, "notes": ["The indices and the reflectance, at normal incidence, hold well below the gap and above the vibrations, and the polarisability is by Clausius and Mossotti's relation. A single permittivity is a mean over directions, and the single index and the reflectance follow from the mean electronic permittivity. The principal indices are listed lowest first, and the birefringence is their spread.", "Tensors have x along a and y in the plane of a and b, and a Born tensor is that of the atom at its site's listed position, with a row for each direction of the field. An element's sites are numbered in the structure's order.", "The structure's stability wasn't tested in HSE06.", "The remaining notes are on the crystal's structure and ground state.", "In our tests on oxides, the gap in r²SCAN with a U missed measured ones by 0.5 eV on average, and was about as often too wide as too narrow.", "r²SCAN+U can choose the wrong magnetic order, or give one to a crystal that really has none."], "caution": "Some of these results are doubtful; see the notes after them.", "structure": {"cell": {"a": 4.871, "b": 4.927, "c": 5.187, "alpha": 62.45, "beta": 89.3, "gamma": 62.32}, "sites": [["Ni", "2i", 0.1546, 0.1928, 0.4626], ["Ga", "2i", 0.3578, 0.7831, 0.0734], ["O", "2i", 0.049, 0.0075, 0.2537], ["O", "2i", 0.2529, 0.2919, 0.7481], ["O", "2i", 0.4294, 0.3167, 0.2421]], "relaxed_in": "r²SCAN+U (U = 2.4 eV on Ni)", "starting_structure": "a calculated one from the Alexandria database"}, "values": {"electronic_permittivity": 5.94, "refractive_index": 2.44, "principal_refractive_indices": [2.181, 2.514, 2.594], "birefringence": 0.413, "reflectance_below_the_gap": 0.175, "electronic_polarisability_Å3_per_formula_unit": 7.01, "electronic_permittivity_tensor": [[6.4, 0.61, -0.41], [0.61, 5.48, 0.57], [-0.41, 0.57, 5.93]], "born_charges_e": [{"site": "Ni", "mean": 2.52, "tensor": [[2.94, 0.32, -0.05], [0.16, 2.61, -0.17], [-0.17, 0.09, 2.0]]}, {"site": "Ga", "mean": 3.67, "tensor": [[3.56, -0.35, -0.15], [0.39, 3.23, 0.37], [0.1, 0.02, 4.23]]}, {"site": "O1", "mean": -1.98, "tensor": [[-2.3, -0.12, 0], [-0.2, -1.8, -0.51], [-0.01, -0.59, -1.85]]}, {"site": "O2", "mean": -2.03, "tensor": [[-1.92, -0.07, -0.64], [-0.37, -2.06, 0.01], [-0.8, 0.07, -2.13]]}, {"site": "O3", "mean": -2.17, "tensor": [[-2.28, 0.22, 0.85], [0.02, -1.98, 0.3], [0.88, 0.41, -2.25]]}]}, "ground_state": {"method": "r²SCAN+U", "program": "dft", "energy_above_hull_meV_per_atom": 113, "magnetic_order": "antiferromagnetic"}, "notes_on_the_results": {"notes": ["Where the gap without exact exchange is narrow or closed, as it is here, HSE06's electronic permittivity can be far off."]}, "run_times": {"this_property": ["HSE06 single point (20 atoms, 48 k-points, spin-polarised): 8.8 min on 16 vCPUs (AMD EPYC).", "HSE06 DFPT permittivity and Born charges with their ground state (20 atoms, 48 k-points, further k-points of its own for the field's response, spin-polarised): 6.9 min on 32 vCPUs (AMD EPYC).", "Together these used 6.0 vCPU-hours."]}}